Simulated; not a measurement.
{"formula": "NaTl4In3Br8", "space_group": "R-3m", "property": "orbital make-up of the electronic states", "method": {"name": "r²SCAN+rVV10, with Löwdin's projections of the states", "program": "our DFT code", "known_error": "In our tests on 61 crystals, our DFT code and VASP agreed within 0.05 eV on a centre and 1 point on a share nine times in ten, but another choice of orbitals often changes a share by 10 to 60% of itself, and typically moves a centre by 0.1 eV, or by 0.3 for an early metal's d and 0.7 for a metal's p."}, "notes": ["Our DFT code projects the states on free atoms' orbitals, made orthogonal by Löwdin's method, and our own script averages over energy, so counts and shares are approximate.", "A shell's centre is the mean energy of the middle 80% of its filled states, over all its element's atoms, and its marks are the means around their 10% and 90% points. Its count includes its share of the bonds, so a formally empty shell has one too.", "Energies are from the valence-band top, and states are counted down to −17 eV. A shell may have gaps between its marks, so its centre is a mean and needn't be a level. Weight in a distant band can pull a mark far out, and the centre too.", "The shares of the highest filled and the lowest empty state are means over any states that are degenerate with them. Those within 0.3 eV can differ, since a flatter band nearby can outweigh that state.", "The rest of the states lies in shells that aren't named, such as most elements' outer s, or in no orbital, as between the atoms. Most metals' empty p shells aren't projected on, so their neighbours' counts and shares take in part of that weight.", "These states are calculated without spin–orbit coupling, which would split Br 4p, In 5p and Tl 6p.", "The remaining notes are on the crystal's structure and ground state.", "Without spin–orbit coupling, the gap in r²SCAN+rVV10 of a halide of Tl or Pb is typically about 10% too narrow.", "With spin–orbit coupling a gap in r²SCAN+rVV10 is usually too narrow, so it needn't be nearer the real one than the gap without."], "values": {"filled_shells": {"Tl 6s": {"electrons_per_atom": 1.9, "centre_eV": -4.74, "lower_mark_eV": -5.8, "upper_mark_eV": -1.6}, "Tl 6p": {"electrons_per_atom": 0.8, "centre_eV": null, "lower_mark_eV": null, "upper_mark_eV": -1.8}, "In 5s": {"electrons_per_atom": 1.9, "centre_eV": -2.83, "lower_mark_eV": -5.0, "upper_mark_eV": -0.6}, "In 5p": {"electrons_per_atom": 0.9, "centre_eV": null, "lower_mark_eV": null, "upper_mark_eV": -2.2}, "Br 4p": {"electrons_per_atom": 5.4, "centre_eV": -2.93, "lower_mark_eV": -4.6, "upper_mark_eV": -1.6}}, "shares_within_0.3_eV_of_the_valence_band_top_percent": {"Br 4p": 49, "In 5s": 34, "Tl 6s": 12, "Tl 6p": 2, "In 5p": 1, "the rest": 1}, "shares_within_0.3_eV_of_the_conduction_band_bottom_percent": {"Tl 6p": 45, "In 5p": 36, "Br 4p": 4, "In 5s": 1, "the rest": 14}, "shares_of_the_highest_filled_state_percent": {"Br 4p": 51, "In 5s": 35, "Tl 6s": 13, "the rest": 1}, "shares_of_the_lowest_empty_state_percent": {"In 5p": 42, "Tl 6p": 42, "the rest": 16}}, "structure": {"cell": {"a": 9.23, "c": 22.459}, "sites": [["Na", "3a", 0, 0, 0], ["Tl", "3b", 0, 0, 0.5], ["Tl", "9d", 0.5, 0, 0.5], ["In", "9e", 0.5, 0, 0], ["Br", "6c", 0, 0, 0.251], ["Br", "18h", 0.1589, 0.8411, 0.0786]], "relaxed_in": "r²SCAN+rVV10", "starting_structure": "a calculated one from the Alexandria database"}, "ground_state": {"method": "r²SCAN+rVV10", "program": "our DFT code", "energy_above_hull_meV_per_atom": 56, "magnetic_order": "none"}, "notes_on_the_results": {"notes": ["Part of Tl 6p lies far down, among the s bands, which pull its lower mark down to −15.2 eV, and can pull its centre too, which comes out at −4.94 eV, so neither is given as a value.", "Part of In 5p lies far down, among the s bands, which pull its lower mark down to −15.1 eV, and can pull its centre too, which comes out at −4.88 eV, so neither is given as a value."]}, "run_times": {"this_property": ["Our DFT code, r²SCAN+rVV10 single point with density of states (16 atoms, 4×4×4 k-mesh, 8×8×8 k-mesh for the density of states): 47 s on 16 vCPUs (Intel Xeon)."]}}